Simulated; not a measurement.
{"formula": "Cr2O3", "space_group": "R-3c", "property": "band gap and magnetic moments under pressure", "method": {"name": "r²SCAN+U (U = 1 eV on Cr), from cells of slightly less and more volume with the shape and atoms relaxed, at 0 K", "program": "dft", "known_error": "In our tests of r²SCAN on nine mostly stiff crystals without moments, the gap's dE/d ln V was on average 1.0 eV from the measured one and its dE/dP 7 meV per GPa, though a soft crystal's error per GPa can be many times that, and those tests say nothing of a magnet's slopes."}, "notes": ["The remaining notes are on the crystal's structure and ground state.", "In our tests on oxides, the gap in r²SCAN with a U missed measured ones by 0.5 eV on average, and was about as often too wide as too narrow.", "r²SCAN+U can choose the wrong magnetic order, or give one to a crystal that really has none."], "structure": {"cell": {"a": 4.967, "c": 13.635}, "sites": [["Cr", "12c", 0, 0, 0.1525], ["O", "18e", 0.3057, 0, 0.25]], "relaxed_in": "r²SCAN+U (U = 1 eV on Cr)", "starting_structure": "a measured one from the Crystallography Open Database"}, "values": {"gap_slope_with_pressure_meV_per_GPa": 6.6, "gap_slope_with_log_volume_eV": -1.53, "least_direct_gap_slope_with_log_volume_eV": -1.7, "log_moment_slope_with_log_volume": 0.29, "hydrostatic_bulk_modulus_GPa": 233}, "measured": ["The measured bulk modulus is 234 GPa (quoted by Toher et al., arXiv:1611.05714, 2016).", "Crystals usually soften as they warm, so a modulus that is measured at room temperature tends to lie below the true one at 0 K.", "Measured: bulk modulus 224 GPa (corundum).", "Measured: bulk modulus 234 GPa.", "Measured: bulk modulus 231 GPa (eskolaite, isothermal, high-pressure XRD)."], "ground_state": {"method": "r²SCAN+U", "program": "dft", "energy_above_hull_meV_per_atom": 0, "band_gap_eV": 3.03, "magnetic_order": "antiferromagnetic"}, "notes_on_the_results": {"notes": ["With 2% less and more volume (steps of 0.02 in ln V), and the shape and atoms relaxed, in the same magnetic order, the pressure changes by +4.87 and −4.46 GPa, which is a bulk modulus of 233 GPa. Each 1% of volume changes a by 0.34% and c by 0.33%.", "The r²SCAN+U gap changes by +29 meV when squeezed and by −32 meV when stretched, so dE/d ln V is −1.53 eV and dE/dP is 6.6 meV per GPa.", "The least direct gap changes by +31 meV when squeezed and by −38 meV when stretched, so its dE/d ln V is −1.70 eV and its dE/dP is 7.3 meV per GPa.", "The integral of the spin density's size, which is 1.20 μB per atom, changes by −0.59% when squeezed and by +0.58% when stretched, so d ln m/d ln V is 0.29."]}, "run_times": {"this_property": ["r²SCAN+U relaxation in a fixed cell, 5 runs (10 atoms, 432 k-points, spin-polarised): from 7 s (1 step) to 14 s (4 steps) on 16 vCPUs (AMD EPYC), summing to 51 s.", "r²SCAN+U single point with band energies, 3 runs (10 atoms, 432 k-points, bands at 36 k-points, spin-polarised): 14 to 16 s each on 4 vCPUs (AMD EPYC), summing to 45 s.", "Together these used 17 vCPU-minutes."]}}